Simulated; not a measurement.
{"formula": "TiMnGa", "space_group": "P6_3/mmc", "property": "plasma frequency and Fermi velocity", "method": {"name": "r²SCAN", "program": "The DFT code and BoltzTraP2 26.3.1", "known_error": "In our tests on 28 metals, its plasma frequencies missed the measured ones by 13% in the median and were mostly too high, most of all in the magnets Fe and FeSn, at 1.7 and 2.6 times the measured."}, "notes": ["BoltzTraP2 interpolated the bands from 189 irreducible k-points. The sums over the Fermi surface are at 300 K, without spin–orbit coupling. The plasma frequency is Drude's, unscreened. All electrons are taken to have one mean free path λ, which isn't calculated. Correlations that make electrons heavier are left out.", "These are the figures of the magnetic order that is given, and can change much with that order.", "The remaining notes are on the crystal's structure and ground state.", "r²SCAN can give a metal moments that are too large, or that the real one lacks, and can choose the wrong order.", "r²SCAN's large moments on Mn made several metals' volumes over 5% too large in our tests."], "structure": {"cell": {"a": 4.362, "c": 5.471}, "sites": [["Ti", "2a", 0, 0, 0], ["Mn", "2c", "1/3", "2/3", 0.25], ["Ga", "2d", "1/3", "2/3", 0.75]], "relaxed_in": "r²SCAN", "starting_structure": "a calculated one from the Alexandria database"}, "values": {"plasma_frequency_eV": 3.68, "rms_fermi_velocity_1e5_m_per_s": 4.74, "resistivity_times_mean_free_path_1e-16_ohm_m2": 19.1, "lowest_plasma_frequency_eV": 3.13, "highest_plasma_frequency_eV": 4.59, "resistivity_times_mean_free_path_along_best_axis_1e-16_ohm_m2": 13.9, "resistivity_times_mean_free_path_along_worst_axis_1e-16_ohm_m2": 23.5, "spin_polarisation_of_current_percent": 69}, "ground_state": {"method": "r²SCAN", "program": "dft", "energy_above_hull_meV_per_atom": 0, "magnetic_order": "ferrimagnetic"}, "notes_on_the_results": {"notes": ["The plasma frequency is 3.13 eV in the ab plane and 4.59 along c, with a root mean square of 3.68.", "The resistivity times λ is 23.5 × 10⁻¹⁶ Ω m² in the ab plane and 13.9 along c, with a harmonic mean of 19.1.", "The mean plasma frequency is 3.39 eV for the majority spin and 1.44 eV for the minority spin, which add in squares. In these sums the two spins have 0.19 and 0.16 states per eV and atom, with root-mean-square velocities of 5.95 and 2.72 × 10⁵ m/s. With one relaxation time, the current's spin polarisation is 69%, in favour of the majority spin."]}, "run_times": {"this_property": ["r²SCAN single point with band energies (6 atoms, 1,296 k-points, bands at 80 k-points, spin-polarised): 24 s on 4 vCPUs (Intel Xeon).", "r²SCAN single point with band energies, 2 runs (6 atoms, 1,296 k-points, spin-polarised): 10 s (bands at 189 k-points) and 18 s (bands at 320 k-points) on 16 vCPUs.", "BoltzTraP2, band interpolation and Boltzmann transport, 2 runs (6 atoms): 12 s (12 bands, 80 irreducible k-points) and 13 s (13 bands, 189 irreducible k-points) on 4 vCPUs (AMD EPYC).", "Together these used 11 vCPU-minutes."]}}